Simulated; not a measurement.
{"formula": "La2O2(SeO4)", "space_group": "C2/c", "property": "band gap", "method": {"name": "HSE06, without phonons or spin–orbit coupling, but for the values that name the coupling", "program": "dft"}, "notes": ["HSE06's band edges were sought on its k-mesh, at points where the ground state's bands lie at or near their edges, and where its own levels pointed to a narrower gap. So a place that symmetry doesn't fix is usually taken from those bands, and is only rough.", "Coordinates of k are in the reciprocal axes of the conventional cell."], "structure": {"cell": {"a": 14.557, "b": 4.386, "c": 8.491, "beta": 107.18}, "sites": [["La", "8f", 0.1708, 0.0065, 0.0853], ["Se", "4e", 0, 0.4542, 0.25], ["O", "8f", 0.001, 0.2301, 0.4067], ["O", "8f", 0.0985, 0.3397, 0.7982], ["O", "8f", 0.2463, 0.4811, 0.6232]], "relaxed_in": "r²SCAN", "starting_structure": "a calculated one from the Open Quantum Materials Database"}, "values": {"band_gap_eV": 5.24, "gap_type": "indirect", "valence_top_at": "near k = (0.69, 0.29, −0.4)", "conduction_bottom_at": "Γ", "least_direct_gap_eV": 5.4, "least_direct_gap_at": "Γ", "band_gap_with_spin_orbit_eV": 5.24}, "ground_state": {"method": "r²SCAN", "program": "dft", "energy_above_hull_meV_per_atom": 0, "band_gap_eV": 4.11, "magnetic_order": "none"}, "notes_on_the_results": {"notes": ["Spin–orbit coupling doesn't change the gap in r²SCAN on this structure, and so is taken not to change HSE06's."], "on_the_method": {"known_error": "In our tests on crystals other than halides to which it gave 4 to 6 eV, HSE06 missed 14 measured band gaps by 0.4 eV on average, nearly always too narrow, and 28 edges of absorption by as much, either way."}}, "run_times": {"this_property": ["HSE06 single point with band energies (18 atoms, 30 k-points, bands at 7 k-points): 27 s on 16 vCPUs (AMD EPYC).", "r²SCAN+SOC single point with band energies (18 atoms, 36 k-points, with a search for the band edges over many further k-points): 22 s on 16 vCPUs (AMD EPYC).", "Together these used 13 vCPU-minutes.", "Of these, the runs added for a study of the band edges with spin–orbit coupling (methods run: r²SCAN+SOC) used 5.9 vCPU-minutes.", "A calculation may also rest on runs that weren't added for it."]}}